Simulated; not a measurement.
{"formula": "CaAg(SeO4)2", "space_group": "C2/m", "property": "phonon spectrum", "method": {"name": "harmonic phonons by finite displacements in r²SCAN", "program": "Our DFT code for the forces and phonopy 4.13 for the interpolation, with our own scripts for the force constants and sums", "known_error": "In our tests of r²SCAN, 11 of 136 crystals with a measured structure had an imaginary mode, and in 7 crystals whose lowest mode was at 20i to 73i cm⁻¹, VASP's lay within 9 cm⁻¹ of it."}, "notes": ["The force constants are from frozen waves at 8 distinct wavevectors, on a superlattice that is at least 10 Å across.", "Its magnetic state has less symmetry than its space group, as has any distortion that comes with it, which can split modes, and where it makes two kinds of one named point, the softer is listed.", "The LO–TO splitting is from Born charges and ε∞ found by perturbation theory in our DFT code with PBEsol+U, on the crystal as relaxed in PBEsol+U, with a U of 5 eV on Ag, so the longitudinal modes and the highest frequency are less sure than the rest.", "The optical frequencies at Γ are without the shift of the longitudinal modes.", "The zone's boundary is listed only where a wave doubles the cell.", "The dispersion's lines are in the reciprocal axes of the conventional cell, and run from Γ up to the wave that doubles the primitive cell. A point with * is interpolated, which is least sure for the lowest branches, and can make a real mode imaginary. At ζ = 0 the longitudinal modes have their shift for that direction. The moments make some equivalent directions unlike. Each line is only one of those, and its indices don't say which.", "A negative frequency is an imaginary one.", "Wavevectors q are in the reciprocal axes of the conventional cell.", "The remaining notes are on the crystal's structure and ground state.", "r²SCAN can choose the wrong magnetic order, or give one to a crystal that really has none."], "caution": "Some of these results are doubtful; see the notes after them.", "values": {"has_imaginary_modes": true, "most_imaginary_frequency_cm-1": -62, "most_imaginary_at": "q = (0, 0, 1/2)", "highest_frequency_cm-1": 949, "optical_frequencies_at_gamma_cm-1": [30, 71, 88, 99, 117, 119, 141, 141, 149, 193, 198, 204, 253, 255, 290, 331, 342, 345, 364, 369, 371, 386, 393, 472, 482, 774, 793, 812, 824, 830, 836, 903, 936], "highest_longitudinal_frequency_at_gamma_cm-1": 949, "frequencies_at_zone_boundary_cm-1": {"q = (0, 0, 1/2)": [-62, 20, 59, 60, 75, 77, 78, 91, 135, 147, 153, 172, 175, 199, 219, 225, 273, 318, 335, 338, 351, 361, 367, 373, 386, 407, 488, 492, 772, 810, 814, 821, 834, 835, 936, 940], "q = (1, 0, 0)": [-51, 47, 50, 72, 85, 94, 110, 114, 123, 138, 145, 149, 171, 203, 215, 229, 230, 277, 312, 346, 362, 366, 383, 384, 397, 412, 475, 485, 776, 789, 818, 832, 839, 865, 926, 927], "q = (1, 0, 1/2)": [-39, 63, 77, 85, 93, 101, 105, 109, 117, 118, 132, 160, 176, 197, 206, 223, 242, 272, 321, 360, 361, 366, 366, 380, 392, 418, 480, 483, 775, 794, 819, 834, 839, 857, 923, 929], "q = (1/2, 1/2, 1/2)": [24, 57, 79, 84, 88, 104, 120, 124, 134, 157, 161, 173, 176, 181, 198, 224, 254, 264, 346, 348, 354, 366, 370, 384, 393, 398, 469, 486, 786, 800, 826, 831, 846, 865, 912, 932], "q = (1/2, 1/2, 0)": [39, 48, 68, 80, 104, 110, 110, 111, 139, 140, 161, 171, 177, 183, 219, 221, 244, 277, 345, 354, 356, 357, 373, 381, 390, 414, 449, 493, 788, 803, 828, 829, 834, 883, 911, 930]}, "dispersion_cm-1": {"(ζ, 0, 0)": {"ζ = 0": [0, 0, 0, 31, 71, 89, 99, 117, 122, 141, 141, 149, 193, 204, 216, 255, 255, 291, 331, 342, 346, 364, 369, 371, 393, 419, 472, 482, 774, 812, 822, 824, 836, 859, 924, 936], "ζ = 1/2*": [-33, 26, 43, 58, 78, 89, 105, 112, 127, 133, 133, 147, 185, 200, 218, 235, 257, 279, 320, 354, 358, 365, 365, 378, 393, 423, 455, 498, 775, 799, 815, 835, 837, 864, 917, 936], "ζ = 1": [-51, 47, 50, 72, 85, 94, 110, 114, 123, 138, 145, 149, 171, 203, 215, 229, 230, 277, 312, 346, 362, 366, 383, 384, 397, 412, 475, 485, 776, 789, 818, 832, 839, 865, 926, 927]}, "(0, ζ, 0)": {"ζ = 0": [0, 0, 0, 45, 71, 94, 99, 117, 119, 141, 146, 150, 193, 198, 246, 253, 255, 292, 331, 342, 347, 364, 371, 383, 386, 393, 472, 482, 774, 793, 824, 830, 836, 893, 904, 936], "ζ = 1/2*": [45, 60, 70, 86, 99, 102, 114, 124, 134, 136, 162, 168, 175, 188, 217, 238, 243, 260, 340, 347, 359, 361, 376, 386, 390, 407, 473, 474, 784, 807, 820, 832, 839, 885, 911, 929], "ζ = 1": [-51, 47, 50, 72, 85, 94, 110, 114, 123, 138, 145, 149, 171, 203, 215, 229, 230, 277, 312, 346, 362, 366, 383, 384, 397, 412, 475, 485, 776, 789, 818, 832, 839, 865, 926, 927]}, "(0, 0, ζ)": {"ζ = 0": [0, 0, 0, 31, 71, 89, 99, 117, 120, 141, 141, 155, 193, 201, 204, 253, 255, 318, 331, 342, 345, 368, 369, 371, 393, 402, 482, 495, 774, 804, 816, 824, 832, 836, 936, 937], "ζ = 1/4*": [-44, 25, 33, 44, 63, 94, 95, 99, 117, 153, 155, 159, 176, 200, 218, 233, 268, 318, 332, 343, 346, 365, 368, 372, 389, 405, 485, 494, 773, 807, 815, 822, 833, 836, 936, 939], "ζ = 1/2": [-62, 20, 59, 60, 75, 77, 78, 91, 135, 147, 153, 172, 175, 199, 219, 225, 273, 318, 335, 338, 351, 361, 367, 373, 386, 407, 488, 492, 772, 810, 814, 821, 834, 835, 936, 940]}}, "density_of_states": {"bin_width_cm-1": 50, "percent_of_modes": [3, 12, 14, 8, 8, 4, 5, 15, 3, 6, 0, 0, 0, 0, 0, 4, 10, 2, 6], "percent_imaginary": 0.6}, "mean_frequency_cm-1": null, "zero_point_energy_meV_per_atom": null, "vibrational_entropy_J_per_K_mol_atoms": null, "isochoric_heat_capacity_J_per_K_mol_atoms": null}, "structure": {"cell": {"a": 8.411, "b": 5.752, "c": 7.362, "beta": 94.75}, "sites": [["Ag", "2a", 0, 0, 0], ["Ca", "2c", 0, 0, 0.5], ["Se", "4i", 0.3591, 0, 0.2421], ["O", "4i", 0.25, 0, 0.0441], ["O", "4i", 0.2587, 0, 0.4216], ["O", "8j", 0.0273, 0.2648, 0.7505]], "relaxed_in": "r²SCAN", "starting_structure": "a calculated one, made by putting other elements into a structure from the Materials Project or the Crystallography Open Database and relaxing it with the learned potential PET-OMat"}, "ground_state": {"method": "r²SCAN", "program": "our DFT code", "energy_above_hull_meV_per_atom": 34, "magnetic_order": "antiferromagnetic"}, "notes_on_the_results": {"notes": ["There are imaginary modes at 3 of the 8 wavevectors that were calculated. The lowest calculated mode is 62i cm⁻¹ at q = (0, 0, 1/2). It has 66% of its kinetic energy on O and 32% on Se, and moves the atoms mostly along b. O moves furthest. So the crystal would distort at 0 K, unless zero-point motion prevents it. Heat can make such a structure stable, which harmonic phonons can't show.", "The sums over the modes don't count as values, since they need every mode to be real. With every imaginary mode, which is 0.6% of all, taken as a real one of the same size, the sums over the zone give a mean frequency of 368 cm⁻¹, a zero-point energy of 68.5 meV per atom, and at 298 K an entropy of 23.4 and a heat capacity of 18.7 J/(K·mol of atoms). The lowest gap in the spectrum runs from 426 to 449 cm⁻¹.", "The forces are those of its calculated antiferromagnetic order at 0 K.", "The remaining notes are on the crystal's structure and ground state.", "Without a U, the gap in r²SCAN of a compound with moments on an open d shell can be several times too narrow."]}, "run_times": {"this_property": ["Our DFT code, r²SCAN single point, 178 runs (spin-polarised): from 31 s (24 atoms, 192 k-points) to 1.9 min (48 atoms, 96 k-points) on 16 vCPUs (AMD EPYC), summing to 3.7 h.", "Our DFT code, PBEsol+U single point, 4 runs (24 atoms, spin-polarised): from 6 s (36 k-points) to 23 s (128 k-points) on 16 vCPUs (AMD EPYC), summing to 59 s.", "Our DFT code, PBEsol+U single point, 2 runs (24 atoms, 16 k-points, spin-polarised, light settings): 12 to 13 s each on 4 vCPUs (AMD EPYC).", "Our DFT code, PBEsol+U search for the lowest filling of the orbitals, 2 runs (24 atoms, 12 k-points, spin-polarised, light settings): 12 to 17 s each on 4 vCPUs (AMD EPYC).", "Our DFT code, PBEsol+U relaxation, 2 runs (24 atoms, spin-polarised): 17 s (72 k-points, 2 steps) and 44 s (54 k-points, 13 steps) on 16 vCPUs (AMD EPYC).", "Our DFT code, PBEsol+U single point with band energies, 2 runs (24 atoms, 112 k-points, spin-polarised): 29 s (bands at 44 k-points) and 40 s (bands at 215 k-points) on 16 vCPUs (AMD EPYC).", "Our DFT code, PBEsol+U DFPT permittivity and Born charges with their ground state (24 atoms, 72 k-points, further k-points of its own for the field's response, spin-polarised): 94 s on 16 vCPUs (AMD EPYC).", "phonopy, phonon spectrum and thermal properties from given force constants (12 atoms): 6 s on 4 vCPUs (AMD EPYC).", "phonopy, phonon density of states from given force constants (12 atoms): 3 s on 4 vCPUs (AMD EPYC).", "phonopy, phonon dispersion from given force constants (12 atoms): 1 s on 4 vCPUs (AMD EPYC).", "Together these used 60 vCPU-hours."]}}